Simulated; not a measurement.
{"formula": "Sr2Pd2Al3", "space_group": "C2/m", "property": "Bader charges", "method": {"name": "r²SCAN, with Bader's analysis of the density", "program": "our DFT code", "known_error": "In our tests on over 100 crystals, our DFT code's and VASP's mean charges of an element differed by 0.01 e in the median, and by about 0.3 e at most, in perchlorates, where our DFT code's match a calculation with all the electrons."}, "notes": ["Sites are numbered by element in the order of the structure's list, and are given only where an element's atoms differ by 0.05 e or more.", "A Bader charge is not an oxidation state: in a salt it's usually smaller, and in an alloy it also counts how the atoms share the space.", "Our own script averages the atoms' charges, and gives any maximum of the density on a bond between two like atoms of a non-metal or metalloid to those atoms.", "Electrons between the atoms, as in an electride, count as an atom's unless the density has a maximum there."], "structure": {"cell": {"a": 11.438, "b": 4.211, "c": 7.643, "beta": 120.85}, "sites": [["Sr", "4i", 0.3652, 0, 0.2366], ["Pd", "4i", 0.3743, 0, 0.7938], ["Al", "2a", 0, 0, 0], ["Al", "4i", 0.1597, 0, 0.4319]], "relaxed_in": "r²SCAN", "starting_structure": "a calculated one from the Alexandria database"}, "values": {"mean_charges_e": {"Sr": 1.3, "Pd": -2.51, "Al": 0.81}, "charges_of_unlike_sites_e": {"Al1": 1.03, "Al2": 0.7}, "mean_basin_volumes_Å3": {"Sr": 20.8, "Pd": 32.6, "Al": 17.1}}, "ground_state": {"method": "r²SCAN", "program": "our DFT code", "energy_above_hull_meV_per_atom": 8, "magnetic_order": "none"}, "run_times": {"this_property": ["Our DFT code, r²SCAN single point with Bader charges (7 atoms, 648 k-points): 10 s on 16 vCPUs (AMD EPYC)."]}}